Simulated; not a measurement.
{"reaction": "ZnCl(NHEt) → ZnCl(NH2) + C2H4", "what": "Loss of an alkene from NHEt in chloro(ethylamido)zinc, in the gas", "ligands": {"NHEt": "ethylamido", "NH2": "amido"}, "about": "Each species is calculated as one uncharged molecule in vacuum, in its lowest form found, whatever its form in a real solid, liquid or vapour. Molecules are chosen to fill series, and some have never been made.", "series": ["Loss of an alkene from X in ZnClX, in the gas"], "method": {"program": "The DFT code, in Gaussian basis sets, with all electrons and scalar relativity (X2C).", "structures": "Shapes, conformers and spins were searched with the learned potential OrbMol-v2. The lowest few of each spin were then relaxed in PBE0-D3(BJ), which also gave the harmonic vibrations. That used x2c-TZVPPall on C and H, and the energies' basis on other atoms.", "energies": "Single points on those structures, each with a search for lower electronic states, in x2c-TZVPPall (quadruple zeta from K on) with added diffuse functions, and with no counterpoise correction. Open shells are unrestricted, and so is a singlet where that lowers it. Each species has the spin that is lowest in ωB97M-V, which is the main method. ωB97M(2) is a double hybrid.", "CCSD(T)": "On restricted Hartree–Fock orbitals, in x2c-TZVPPall, plus MP2's change on going to x2c-QZVPPall with added diffuse functions. Hf to Hg instead have cc-pwCVTZ-PP and cc-pwCVQZ-PP, with core potentials. The valence is correlated, with any shells just under it, and the rest is frozen. It isn't extrapolated to a complete basis.", "thermal_terms": "An ideal gas at 1 bar, of rigid rotors with PBE0-D3(BJ)'s unscaled harmonic vibrations. The entropy of modes under about 100 cm⁻¹ is damped by Grimme's formula. Only one conformer counts, so entropies and free energies of floppy molecules are rough. All the methods share these terms, and the spin–orbit shift.", "charges_and_bond_orders": "Intrinsic charges and spin populations come from the DFT code's own form of intrinsic atomic orbitals, and bond orders are Wiberg–Mayer indices in similar orbitals.", "spin_orbit_coupling": "Only degenerate radicals' first-order lowering is counted, from their PBE0 orbitals, or for a free atom from the DFT code's built-in PBE atom."}, "check_against_measurements": "This kind of step is unchecked, as the check had no such case. On 16 measured enthalpies of reductive elimination (of H2, CH4, SiH4 or a halogen, mostly from groups 13 and 14), ωB97M-V is off by a mean of 11 kJ/mol (3.7%), and passes the marks that were set beforehand.", "check_of_the_search": "Of 139 random reactions that were searched again, with 2.5 times the effort and other random starts, 0 of 263 species and 2 of 32 saddles came out over 4 kJ/mol lower. The largest fall in a barrier was 41 kJ/mol (13%). The reaction enthalpies moved by a mean of 0.1 kJ/mol (0.04%). That leaves out 1 whose repeat hadn't ended.", "products_less_reactants": {"enthalpy_at_298_K_kJ_per_mol": {"ωB97M-V": 60.6, "PBE0-D3(BJ)": 75.4, "r²SCAN-D4": 67.1, "ωB97M(2)": 64.1, "CCSD(T)": 61.7}, "agreement": "The 5 values agree on its sign. They span 15 kJ/mol, or 24% of ωB97M-V's.", "its_parts_kJ_per_mol": {"ωB97M-V electronic energy": 72.6, "spin–orbit shift": 0.0, "PBE0-D3(BJ) zero-point energy": -15.7, "heating to 298 K": 3.7}, "PBE0-D3(BJ)_entropy_at_298_K_J_per_mol_K": 147, "ωB97M-V_Gibbs_energy_at_1_bar_kJ_per_mol": {"298 K": 17, "500 K": -15, "700 K": -46}, "D3(BJ)_dispersion's_part_of_PBE0's_value_kJ_per_mol": 8.5}, "barrier": {"path": "One step, in the reactant's spin, in which a hydrogen moves from the alkyl group's second carbon to the ligand's donor atom, whose bond to that group breaks. No other mechanism was searched, and one may be faster.", "search": "It's the lowest found in 24 tries with the learned potential OrbMol-v2, refined in PBE0-D3(BJ). It was followed downhill to both sides in PBE0-D3(BJ) too.", "check_against_measurements": "This kind of step is unchecked, as the check had no such case. A check on 9 measured activation energies (of β-hydride elimination from alkyls of B, Al and Ga, and of the decay of SiH4, Si2H6 and GeH4) missed its marks, as only 5 gave a saddle in PBE0. With ωB97M-V added for such saddles, 9 of the same cases give one, and ωB97M-V is off by a mean of 10 kJ/mol (6.3%), and most on Si2H6, whose saddle lies under its products. Its changes between like molecules are 83% off, and too few are clear for a verdict.", "from_the_separate_reactants_to_the_saddle_without_tunnelling": {"enthalpy_at_298_K_kJ_per_mol": {"ωB97M-V": 275.2, "PBE0-D3(BJ)": 256.3, "r²SCAN-D4": 248.5, "ωB97M(2)": 275.8, "CCSD(T)": 270.9}, "agreement": "The 5 values agree on its sign. They span 27 kJ/mol, or 10% of ωB97M-V's.", "its_parts_kJ_per_mol": {"ωB97M-V electronic energy": 291.8, "spin–orbit shift": 0.0, "PBE0-D3(BJ) zero-point energy": -15.9, "heating to 298 K": -0.7}, "PBE0-D3(BJ)_entropy_at_298_K_J_per_mol_K": -5, "ωB97M-V_Gibbs_energy_at_1_bar_kJ_per_mol": {"298 K": 277, "500 K": 278, "700 K": 279}, "D3(BJ)_dispersion's_part_of_PBE0's_value_kJ_per_mol": 0.3}, "saddle_in_PBE0-D3(BJ)": {"imaginary_wavenumber_cm⁻¹": 1188, "breaking": [{"bond": "C–H", "length_Å": 1.701, "order": 0.3}, {"bond": "N–C", "length_Å": 1.562, "order": 0.86}], "forming": [{"bond": "N–H", "length_Å": 1.155, "order": 0.57}], "moving_hydrogen's_intrinsic_charge_e": 0.28, "centre's_intrinsic_charge_e": 1.23, "atoms_Å": "Zn 0.000 0.000 0.000; Cl 0.872 1.683 -0.867; C -0.982 -3.872 -0.037; C -1.570 -2.536 -0.242; N -0.579 -1.687 0.618; H -1.517 -4.546 0.625; H 0.008 -2.681 0.666; H -0.560 -4.362 -0.909; H -2.576 -2.364 0.146; H -1.516 -2.156 -1.264; H -0.984 -1.603 1.551"}}, "rates": {"method": "Transition-state theory for this one path, with no tunnelling or recrossing. It's capped where the step or its reverse would outrun the collisions of hard spheres 5 Å across. It's the forward rate alone, in the high-pressure limit, so a small molecule at a reactor's pressure can be far slower, and a surface far faster. The rates aren't checked against measurements, and an error of 10 kJ/mol changes one 8-fold at 300 °C. The methods share their entropies, whose error can be tenfold too, and isn't in the spread.", "200 °C": {"log10_of_the_rate_per_s": {"ωB97M-V": -17.6, "PBE0-D3(BJ)": -15.6, "r²SCAN-D4": -14.7, "ωB97M(2)": -17.7, "CCSD(T)": -17.2}, "spread_across_methods_in_powers_of_ten": 3.0, "in_ωB97M-V": {"set_by": "the saddle", "ΔH_kJ_per_mol": 275, "log10_of_the_prefactor_of_exp(−ΔH/RT)_per_s": 12.7}}, "300 °C": {"log10_of_the_rate_per_s": {"ωB97M-V": -12.3, "PBE0-D3(BJ)": -10.5, "r²SCAN-D4": -9.8, "ωB97M(2)": -12.3, "CCSD(T)": -11.9}, "spread_across_methods_in_powers_of_ten": 2.5, "in_ωB97M-V": {"set_by": "the saddle", "ΔH_kJ_per_mol": 275, "log10_of_the_prefactor_of_exp(−ΔH/RT)_per_s": 12.8}}, "400 °C": {"log10_of_the_rate_per_s": {"ωB97M-V": -8.5, "PBE0-D3(BJ)": -7.0, "r²SCAN-D4": -6.4, "ωB97M(2)": -8.5, "CCSD(T)": -8.1}, "spread_across_methods_in_powers_of_ten": 2.1, "in_ωB97M-V": {"set_by": "the saddle", "ΔH_kJ_per_mol": 275, "log10_of_the_prefactor_of_exp(−ΔH/RT)_per_s": 12.9}}}, "species": [{"species": "ZnCl(NHEt)", "name": "chloro(ethylamido)zinc", "formula": "C2H6ClNZn", "spin": "singlet", "starts_relaxed": {"by the learned potential": 32, "by DFT, until clearly higher": 3}, "in_PBE0-D3(BJ)": {"bonds_to_the_centre": [{"ligand": "Cl", "count": 1, "distances_Å": {"Zn–Cl": 2.076}, "bond_order": 0.48, "relaxed_force_constant_N_per_m": 258, "ligand's_intrinsic_charge_e": -0.69}, {"ligand": "NHEt", "count": 1, "distances_Å": {"Zn–N": 1.794}, "bond_order": 0.57, "relaxed_force_constant_N_per_m": 305, "ligand's_intrinsic_charge_e": -0.64}], "angles_degrees": {"Cl–Zn–N": [176]}, "centre's_charge_e": {"intrinsic": 1.33, "Bader": 1.08}, "dipole_moment_D": 2.63, "highest_filled_level_eV": -6.53, "orbital_gap_eV": 5.72, "zero_point_energy_kJ_per_mol": 218.2, "entropy_at_298_K_J_per_mol_K": 367, "strongest_harmonic_infrared_bands_[cm⁻¹,km/mol]": [[343, 51], [1159, 49], [1310, 68], [2984, 91], [3021, 40]], "atoms_Å": "Zn 0.000 0.000 0.000; Cl -1.063 1.663 0.644; C 1.423 -0.354 -2.656; C 1.703 -1.515 -1.728; N 0.823 -1.485 -0.579; H 2.062 -0.385 -3.540; H 1.612 0.602 -2.154; H 0.382 -0.368 -2.991; H 2.762 -1.487 -1.437; H 1.557 -2.452 -2.282; H 1.002 -2.226 0.079"}}, {"species": "ZnCl(NH2)", "name": "amidochlorozinc", "formula": "H2ClNZn", "spin": "singlet", "starts_relaxed": {"by the learned potential": 24, "by DFT, until clearly higher": 3}, "in_PBE0-D3(BJ)": {"bonds_to_the_centre": [{"ligand": "Cl", "count": 1, "distances_Å": {"Zn–Cl": 2.074}, "bond_order": 0.48, "relaxed_force_constant_N_per_m": 261, "ligand's_intrinsic_charge_e": -0.69}, {"ligand": "NH2", "count": 1, "distances_Å": {"Zn–N": 1.801}, "bond_order": 0.59, "relaxed_force_constant_N_per_m": 307, "ligand's_intrinsic_charge_e": -0.64}], "angles_degrees": {"Cl–Zn–N": [176]}, "centre's_charge_e": {"intrinsic": 1.33, "Bader": 1.08}, "dipole_moment_D": 2.26, "highest_filled_level_eV": -7.48, "orbital_gap_eV": 6.38, "zero_point_energy_kJ_per_mol": 68.4, "entropy_at_298_K_J_per_mol_K": 295, "strongest_harmonic_infrared_bands_[cm⁻¹,km/mol]": [[412, 12], [476, 132], [701, 53], [788, 19], [3654, 18]], "atoms_Å": "Zn 0.000 0.000 0.000; Cl -1.628 1.270 -0.195; N 1.467 -1.044 0.054; H 1.306 -2.033 -0.071; H 2.058 -0.929 0.866"}}, {"species": "C2H4", "name": "ethylene", "formula": "C2H4", "smiles": "C=C", "spin": "singlet"}], "run_times": ["search over shapes, conformers and spins, with the learned potential OrbMol-v2, 3 runs (5 to 11 atoms): 14 to 45 s each on 4 vCPUs (AMD EPYC).", "PBE0-D3(BJ) relaxations and vibrations, in the DFT code, 3 runs (5 to 11 atoms): 10 to 229 s each on 4 vCPUs (AMD EPYC).", "single points in four functionals, with PBE0's charges and bond orders, in the DFT code, 4 runs (5 to 11 atoms): 17 to 138 s each on 4 vCPUs (AMD EPYC).", "CCSD(T) in a triple-zeta basis, and MP2 in a quadruple-zeta one, in the DFT code, 2 runs (11 atoms): 63 to 71 s each on 16 vCPUs (AMD EPYC).", "CCSD(T) in a triple-zeta basis, and MP2 in a quadruple-zeta one, in the DFT code (5 atoms): 13 s on 8 vCPUs (AMD EPYC).", "CCSD(T) in a triple-zeta basis, and MP2 in a quadruple-zeta one, in the DFT code (6 atoms): 5 s on 4 vCPUs (AMD EPYC).", "search for the saddle point, with the learned potential OrbMol-v2 (11 atoms): 166 s on 4 vCPUs (AMD EPYC).", "PBE0-D3(BJ) saddle search and vibrations, in the DFT code (11 atoms): 498 s on 4 vCPUs (AMD EPYC)."]}